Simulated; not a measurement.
{"formula": "MoRh2Pd", "space_group": "Pmmn", "property": "optical response and colour of a metal", "method": {"name": "r²SCAN", "program": "dft", "known_error": "In our tests on 21 metals, its reflectance near 633 nm missed the measured one by 4 percentage points in the median, but by 19 to 28 in copper, TiN and AuAl₂, and in an earlier test by 38 in VN."}, "notes": ["The spectrum is that of independent particles, without local fields or spin–orbit coupling. The free electrons' damping isn't calculated, but taken as 0.1 eV. The transitions between bands are smeared by 0.1 eV, and their lifetimes, which would smooth peaks and dips, are left out.", "A reflectance is a flat surface's at normal incidence, and the colour is that of its mirror reflection in daylight. They and ε are means over polarisations. The film is free-standing and has that mean ε, and the sunlight is AM1.5G. The sphere is far smaller than the wavelength, and a value for a range is a mean over photon energy.", "The lowest plasmon is taken as the first energy at which ε₁ rises through zero with an ε₂ under 2, or under 5 if that zero is sharp. The strongest peak of energy loss can lie far higher. Over 8 eV ε₁ often grazes zero, so the plasmon can be many eV wide, and another zero could have counted. Its energy hasn't been tested against measurement."], "values": {"unscreened_plasma_energy_of_free_electrons_eV": 3.95, "least_unscreened_plasma_energy_over_polarisations_eV": 3.08, "polarisation_of_plasmon_and_onset": "along a", "lowest_plasmon_eV": 9.72, "interband_onset_eV": null, "reflectance_percent": {"450 nm": 69, "550 nm": 67, "633 nm": 66, "650 nm": 66}, "permittivity_at_633_nm": {"ε1": 4.5, "ε2": 51}, "interband_ε2": {"0.5 eV": 90, "0.75 eV": 76, "1 eV": 55, "1.25 eV": 54, "1.5 eV": 46, "2 eV": 49, "3 eV": 32, "5 eV": 7.9}, "colour_CIELAB": {"L*": 85, "a*": -1, "b*": -2, "C*": 2}, "sunlight_absorbed_by_an_opaque_piece_percent": 33, "daylight_through_a_10_nm_film_percent": 7, "width_of_hyperbolic_range_eV": 0.0, "absorption_of_a_small_sphere_in_water_um2_per_um3": {"400 to 700 nm": 6.1, "700 to 1350 nm": 2.6}, "mean_interband_ε2_from_800_to_2500_nm": 62}, "structure": {"origin_choice": 2, "cell": {"a": 4.358, "b": 5.536, "c": 4.734}, "sites": [["Mo", "2a", 0.25, 0.25, 0.177], ["Rh", "4e", 0.25, 0.0023, 0.6734], ["Pd", "2b", 0.25, 0.75, 0.1657]], "relaxed_in": "r²SCAN", "starting_structure": "a calculated one from the Alexandria database"}, "ground_state": {"method": "r²SCAN", "program": "dft", "energy_above_hull_meV_per_atom": 41, "magnetic_order": "none"}, "notes_on_the_results": {"notes": ["The free electrons' plasma energy is 3.95 eV (4.7 along a, 3.9 along b and 3.1 along c). The plasmon is given for light polarised along a, where the crystal conducts best. That polarisation's ε₁ first rises through zero at 0.92 eV, but with an ε₂ of 72 that is too damped to count as a plasmon. The lowest zero that is sharp, or has little loss, is the plasmon at 9.72 eV.", "For light polarised along a, the ε₂ of the transitions between bands is already over 1 at 0.3 eV, the lowest energy that is looked at, so no onset is given. A clear window, in which it stays under 1 just above the plasmon, is looked for only where the plasmon lies under 5 eV.", "At 633 nm, depending on the polarisation, it reflects 65% along a, 65% along b and 68% along c, a contrast of 3 points.", "The absorption of a small sphere of it in water has no strong, clear peak between 0.5 and 5 eV, but rises to 48 μm² per μm³ by 5 eV. The sphere's plasmon needs ε₁ near −3.5 and a small ε₂.", "From 0.36 eV to 0.92 eV, ε₁ is negative for one polarisation and positive for another, and that is the widest of several such stretches. But to count as hyperbolic it has to be larger in size than ε₂ in both, and no such range is 0.05 eV wide. Within that stretch it comes nearest at 0.53 eV, where ε is −28 + 103i along a, −1.1 + 104i along b and 24 + 87i along c."]}, "run_times": {"this_property": ["r²SCAN single point with independent-particle optics (8 atoms, 504 k-points, 252-point k-mesh for the optics, 144 bands, k·p interpolation between the k-points): 1.8 min on 4 vCPUs (AMD EPYC)."]}}